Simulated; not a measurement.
{"material": "amorphous Al₅₂Si₂₈Hf₂₀ oxide", "family": "amorphous high-κ oxides", "design": {"base": "Al", "second": "Hf", "second_percent": 20, "third": "Si", "third_percent": 28, "fourth": null, "fourth_percent": 0, "nitrogen": 0}, "nominal_atomic_percent": {"Al": 18.98, "Hf": 7.3, "O": 63.5, "Si": 10.22}, "method": "The learned potential PET-MAD-S 1.6 cooled 6 melts of about 100 atoms (starting temperature 3400 to 4400 K) at 74 to 98 K/ps, with its pressure corrected to DFT's, to 45% of their starting temperature, and then to 300 K in a few ps. r²SCAN+rVV10 then relaxed each glass's atoms and volume at 0 K. Springs kept the hot anions from pairing. So fast a quench leaves more disorder than a real glass has, and the composition may really crystallise or unmix. VASP then calculated the cells in r²SCAN+rVV10 at one k-point, without spin. A cell counts as relaxed if no force is over 0.15 eV/Å. A learned potential proposes how the ions follow a strain or a field, and directions in which it slides are pinned. That can leave one cell's modulus a fifth too high. The moduli are Voigt's averages, an upper bound. Neighbours are counted within 1.32 times the cation's usual distance to its three nearest anions, and their means are over the cations. The mean bond length averages each kind of bond's median. The formation energy is from the elements' crystals and molecules, whose runs had their own cutoff and k-meshes, with no correction. The electrons' responses are plain r²SCAN's. The spectrum is of independent electrons on a finer mesh, with the empty bands raised by HSE06's shift. Tauc's line is fitted where α is 30,000 to 200,000 per cm, and no gap is given where it ends well below the cells' lowest transitions. The index is at 633 nm, from ε∞ in a finite field, with that spectrum's dispersion.", "check_against_measurements": {"summary": "Against measurements on dense films and bulk glasses of oxides and oxynitrides, this method's mean error, and its root-mean-square error in a change, were: density 1% low and 5% (45 cases); Young's modulus 18% low and 21% (29 cases); index 1% high and 3% (34 cases); dielectric constant κ 3% low and 37% (76 cases); Tauc gap 13% low and 23% (31 cases, and 1 with no value). Over amorphous materials of all sorts, they were 1% high and 2% for 50 bond lengths, and 1% high and 13% for 53 coordination numbers. No formation energy or thermal conductivity was compared.", "properties": {"density": {"bar": "met", "least_change_taken_as_resolved": "12%"}, "Young's modulus": {"bar": "missed, with an error in a change of 21% (23% among films), against a bar of 11% and 64% for predicting no change", "least_change_taken_as_resolved": "26%"}, "refractive index": {"bar": "missed, with an error in a change of 4.1% among films, against a bar of 3.5% and 19% for predicting no change", "least_change_taken_as_resolved": "7%"}, "dielectric constant κ": {"bar": "missed, with an error in a change of 37% (45% among films), against a bar of 15% and 90% for predicting no change", "least_change_taken_as_resolved": "57%"}, "Tauc gap": {"bar": "missed, with an error in a change of 23%, against a bar of 9% and 39% for predicting no change", "least_change_taken_as_resolved": "26%"}, "mean bond length": {"bar": "missed, with an error in a change of 2.7% among films, against a bar of 2% and 22% for predicting no change", "least_change_taken_as_resolved": "4%"}, "mean coordination number": {"bar": "missed, with an error in a change of 13% (15% among films), against a bar of 10% and 69% for predicting no change", "least_change_taken_as_resolved": "17%"}}}, "density_g_per_cm3": {"mean": 4.219, "standard_error": 0.097, "cells": 6}, "youngs_modulus_gpa": {"mean": 109.94, "standard_error": 5.599, "cells": 6}, "refractive_index": {"mean": 1.682, "standard_error": 0.014, "cells": 4}, "static_dielectric_constant": {"mean": 7.879, "standard_error": 0.362, "cells": 4}, "tauc_gap_ev": {"mean": 6.153, "standard_error": 0.021, "cells": 4}, "mean_coordination": {"mean": 4.671, "standard_error": 0.039, "cells": 6}, "mean_bond_length_angstrom": {"mean": 1.837, "standard_error": 0.006, "cells": 6}, "formation_energy_ev_per_atom": {"mean": -3.22, "standard_error": 0.007, "cells": 6}, "reuss_lower_bound_on_youngs_modulus_gpa": 100.87, "neighbours": {"Al": {"O": {"number": 4.474, "median_distance_angstrom": 1.801}}, "Hf": {"O": {"number": 6.068, "median_distance_angstrom": 2.1}}, "O": {"Al": {"number": 1.339, "median_distance_angstrom": 1.801}, "Hf": {"number": 0.701, "median_distance_angstrom": 2.1}, "Si": {"number": 0.646, "median_distance_angstrom": 1.627}}, "Si": {"O": {"number": 4.033, "median_distance_angstrom": 1.627}}}, "spectrum": {"note": "Near and below the gap it includes the defect states that so fast a quench leaves.", "photon_energy_ev": [5.2, 5.7, 6.2, 6.7, 7.2, 7.7, 8.2, 8.7, 9.2], "epsilon_2": [0.0, 0.003, 0.038, 0.177, 0.533, 1.088, 1.553, 1.978, 2.083]}, "notes_on_the_results": {"remarks": ["HSE06's highest filled and lowest empty levels at Γ, which may be a defect's, lie 5.89, 5.69, 5.61, 5.52 eV apart in the cells. It puts the six levels on each side of the gap 1.20 eV further apart, on average, than r²SCAN does.", "Tauc's line is fitted to the cells' mean r²SCAN spectrum of independent electrons, raised by that much, where α is 30,000 to 200,000 cm⁻¹. α first reaches 10,000 cm⁻¹ at 6.35 eV and 100,000 cm⁻¹ at 7.25 eV.", "The cells' own indices are 1.687, 1.661, 1.720, 1.660, and those cells' mean density is 4.130 g/cm³."]}, "run_times": ["melt and quench on the learned potential PET-MAD-S 1.6 (with VASP's single points, to correct its pressure), 6 runs (96 to 104 atoms): 6,635 to 9,510 s each on 4 vCPUs (AMD EPYC).", "r²SCAN+rVV10 relaxation in VASP, 6 runs (96 to 104 atoms): 324 to 942 s each on 16 vCPUs (AMD EPYC, Intel Xeon).", "r²SCAN response to a field in VASP, 4 runs (96 to 104 atoms): 643 to 2,367 s each on 16 vCPUs (AMD EPYC, Intel Xeon).", "r²SCAN+rVV10 force constants in VASP, 4 runs (96 to 104 atoms): 405 to 1,163 s each on 16 vCPUs (AMD EPYC).", "r²SCAN+rVV10 elastic constants in VASP, 6 runs (96 to 104 atoms): 676 to 1,514 s each on 16 vCPUs (AMD EPYC).", "HSE06 levels in VASP, 4 runs (96 to 104 atoms): 97 to 284 s each on 16 vCPUs (AMD EPYC, Intel Xeon).", "r²SCAN optical spectrum in VASP, 4 runs (96 to 104 atoms): 398 to 632 s each on 16 vCPUs (AMD EPYC, Intel Xeon)."]}